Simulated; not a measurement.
{"material": "amorphous SiO₂ on Si", "family": "amorphous insulators on silicon, germanium and other cubic channels", "design": {"channel": "Si", "host": "Si", "guest": "Si", "share": 0.5, "nitrogen": 0}, "what": "one periodic stack of amorphous SiO₂ and Si(001), with two interfaces", "formula": "O102Si131", "method": "A stack is periodic, with two abrupt interfaces on Si(001), and has no native oxide, interlayer, hydrogen or fixed charge. The insulator has just enough extra anions to take the electrons of the faces' cut bonds. The insulator was melted and quenched between the faces by the learned potential PET-MAD, with every mass set to 25 u, under restraints that keep the channel whole, its back bonds free of anions, the anions apart and the film unpolarised. Then r²SCAN relaxed it for up to about eight steps at one k-point, with the channel's inner planes held, and lined up the two sides by the potentials at their atoms. The insulator's edges are medians over 6 cells of the glass alone, which PET-MAD quenched and r²SCAN relaxed. They are from PBE0 with 1/ε∞ of exact exchange, in one snapshot of PET-MAD's zero-point and 300 K vibrations. The channel's edges are HSE06's at r²SCAN's lattice, with the valence edge raised as spin–orbit coupling raises r²SCAN's. The code is our DFT code, but for the channel's lattice and spin–orbit shift and the glass's ε∞, which are VASP's.", "check_against_measurements": {"summary": "This method failed its check, against internal photoemission from one group on 12 channels and photoemission from seven groups on silicon. Between channels, a change in the insulator's conduction edge over the channel's valence edge was 0.68 eV off (root mean square), where 0.5 was allowed and predicting no change gives 0.70. A change of insulator was 0.69 eV off for electrons, against 0.64, and 0.87 for holes, against 0.92. Without silica, both were about twice as far off as predicting no change. Against internal photoemission, the conduction edges of insulators other than silica lay 0.5 eV too low on silicon, on average, and 0.5 eV too high on germanium. Barriers for holes were 0.7 eV too high on average, and Al₂O₃'s and HfO₂'s on silicon 0.9 to 2.3 eV too high. Nine of the alloy channels weren't compared, SiGe among them. The channel's gap, which the barrier for electrons subtracts, is unchecked, as are the density, the permittivity and the bonds.", "properties": {}}, "caveats": ["The potential feels no long-range field, and it sets where the ions near the interface end up, and so the interface's dipole. Melting eight pairs again in r²SCAN moved their mean barriers by up to 0.7 eV, and the standard errors leave that out.", "A stack has a gap if r²SCAN gives it over 0.3 eV at its one k-point. The others are averaged in, and the mean is unsound if they are the majority.", "By our own rule, a cell is partly crystallised if its cations' strongest Bragg peak is over half a perfect crystal's. Glassy ones have 0.15 to 0.4 of it, and some lie between.", "The hybrid's gaps of these glasses can miss those of real films by about 2 eV either way. Silica's is 9.9 eV against a measured 8.9 (Afanas'ev and Stesmans, 2000)."], "against_photoemission": "In this design's mean, the insulator's conduction edge over the channel's valence edge is within 0.1 eV of the median of 3 series of measurements (whose values span 0.2 eV), and the barrier for holes is 1.02 eV above the median of 5 series of measurements (whose values span 0.5 eV).", "this_stack": {"electron_barrier_ev": 3.364, "hole_barrier_ev": null, "r2scan_gap_at_one_k_point_ev": 0.563}, "mean_of_all_stacks": {"electron_barrier_ev": 3.196, "hole_barrier_ev": null, "percent_with_a_gap": 100.0}, "partly_crystallised": false, "strongest_bragg_peak_of_the_cations": 0.202, "mean_atom_of_the_channel_faces": {"bonds_to_insulator_anions": 2.0, "bonds_to_insulator_cations": 0.0, "bonds_along_the_face": 0.0, "share_with_under_four_bonds": 0.125}, "largest_force_left_ev_angstrom": 0.058, "quench_ps": 13.8, "structure_from_learned_potential": {"lattice_angstrom": [[10.88, 0.0, 0.0], [0.0, 10.88, 0.0], [0.0, 0.0, 32.191]], "sites_fractional": [["Si", 0.0299, 0.0187, 0.4161], ["Si", 0.2122, 0.2375, 0.4189], ["Si", 0.963, 0.471, 0.4352], ["Si", 0.2592, 0.7615, 0.4232], ["Si", 0.4594, 0.9654, 0.4118], ["Si", 0.7567, 0.2641, 0.4209], ["Si", 0.5191, 0.5195, 0.4203], ["Si", 0.7248, 0.7216, 0.422], ["Si", 0.1047, 0.3814, 0.382], ["Si", 0.3686, 0.1342, 0.3809], ["Si", 0.1343, 0.8744, 0.3768], ["Si", 0.3724, 0.6257, 0.3805], ["Si", 0.6264, 0.3787, 0.3785], ["Si", 0.8739, 0.1257, 0.3804], ["Si", 0.625, 0.87, 0.3801], ["Si", 0.8766, 0.6185, 0.3848], ["Si", 0.9951, 0.2508, 0.3374], ["Si", 0.2539, 0.0024, 0.3362], ["Si", 0.9989, 0.7471, 0.3398], ["Si", 0.2449, 0.4984, 0.3399], ["Si", 0.5009, 0.2513, 0.3384], ["Si", 0.7493, 1.0, 0.3387], ["Si", 0.4967, 0.7471, 0.3373], ["Si", 0.7543, 0.502, 0.338], ["Si", 0.125, 0.125, 0.2957], ["Si", 0.375, 0.375, 0.2957], ["Si", 0.125, 0.625, 0.2957], ["Si", 0.375, 0.875, 0.2957], ["Si", 0.625, 0.125, 0.2957], ["Si", 0.875, 0.375, 0.2957], ["Si", 0.625, 0.625, 0.2957], ["Si", 0.875, 0.875, 0.2957], ["Si", 0.0, 0.0, 0.2535], ["Si", 0.25, 0.25, 0.2535], ["Si", 0.0, 0.5, 0.2535], ["Si", 0.25, 0.75, 0.2535], ["Si", 0.5, 0.0, 0.2535], ["Si", 0.75, 0.25, 0.2535], ["Si", 0.5, 0.5, 0.2535], ["Si", 0.75, 0.75, 0.2535], ["Si", 0.125, 0.375, 0.2112], ["Si", 0.375, 0.125, 0.2112], ["Si", 0.125, 0.875, 0.2112], ["Si", 0.375, 0.625, 0.2112], ["Si", 0.625, 0.375, 0.2112], ["Si", 0.875, 0.125, 0.2112], ["Si", 0.625, 0.875, 0.2112], ["Si", 0.875, 0.625, 0.2112], ["Si", 0.0, 0.25, 0.169], ["Si", 0.25, 0.0, 0.169], ["Si", 0.0, 0.75, 0.169], ["Si", 0.25, 0.5, 0.169], ["Si", 0.5, 0.25, 0.169], ["Si", 0.75, 0.0, 0.169], ["Si", 0.5, 0.75, 0.169], ["Si", 0.75, 0.5, 0.169], ["Si", 0.125, 0.125, 0.1267], ["Si", 0.375, 0.375, 0.1267], ["Si", 0.125, 0.625, 0.1267], ["Si", 0.375, 0.875, 0.1267], ["Si", 0.625, 0.125, 0.1267], ["Si", 0.875, 0.375, 0.1267], ["Si", 0.625, 0.625, 0.1267], ["Si", 0.875, 0.875, 0.1267], ["Si", 0.9992, 0.9995, 0.0838], ["Si", 0.2557, 0.2489, 0.0849], ["Si", 0.0033, 0.4948, 0.0821], ["Si", 0.2484, 0.7513, 0.0868], ["Si", 0.512, 0.9892, 0.087], ["Si", 0.7453, 0.2576, 0.0847], ["Si", 0.5043, 0.4975, 0.0802], ["Si", 0.7504, 0.75, 0.0816], ["Si", 0.1264, 0.3559, 0.0383], ["Si", 0.3894, 0.1151, 0.0491], ["Si", 0.1261, 0.8703, 0.0442], ["Si", 0.3699, 0.6319, 0.0418], ["Si", 0.6423, 0.377, 0.0346], ["Si", 0.8553, 0.1186, 0.0468], ["Si", 0.622, 0.8744, 0.0367], ["Si", 0.8847, 0.629, 0.0405], ["Si", 0.1102, 0.2077, 0.9822], ["Si", 0.2721, 0.9867, 0.0074], ["Si", 0.9997, 0.742, 0.9899], ["Si", 0.2039, 0.5411, 0.0084], ["Si", 0.51, 0.2275, 0.0039], ["Si", 0.7254, 0.0268, 0.9978], ["Si", 0.4643, 0.7768, 0.9971], ["Si", 0.8007, 0.4922, 0.9905], ["O", 0.3144, 0.0607, 0.8471], ["O", 0.3389, 0.7886, 0.825], ["O", 0.9949, 0.5068, 0.4834], ["O", 0.2097, 0.0956, 0.9773], ["O", 0.1242, 0.1243, 0.435], ["O", 0.7065, 0.5533, 0.9573], ["O", 0.7314, 0.4024, 0.8553], ["O", 0.112, 0.3005, 0.9434], ["O", 0.1361, 0.5129, 0.7574], ["O", 0.9646, 0.1847, 0.5544], ["O", 0.1021, 0.5011, 0.903], ["Si", 0.0679, 0.2735, 0.5752], ["Si", 0.4967, 0.2181, 0.6881], ["O", 0.2758, 0.4713, 0.6061], ["O", 0.9916, 0.8023, 0.6006], ["Si", 0.3542, 0.7886, 0.5896], ["O", 0.1104, 0.1749, 0.7004], ["Si", 0.1286, 0.2031, 0.7493], ["O", 0.9998, 0.9253, 0.7296], ["O", 0.6707, 0.1943, 0.4558], ["O", 0.9401, 0.3325, 0.8879], ["O", 0.8394, 0.6003, 0.8881], ["O", 0.3046, 0.6217, 0.8837], ["O", 0.575, 0.8629, 0.8309], ["O", 0.1466, 0.7464, 0.7504], ["Si", 0.0134, 0.3991, 0.9248], ["O", 0.4008, 0.2739, 0.9721], ["Si", 0.0969, 0.8704, 0.6272], ["Si", 0.0276, 0.1469, 0.6593], ["O", 0.7781, 0.0034, 0.4887], ["O", 0.7515, 0.865, 0.7239], ["O", 0.897, 0.6193, 0.5505], ["Si", 0.6169, 0.1439, 0.9172], ["Si", 0.5783, 0.582, 0.9345], ["O", 0.5923, 0.0118, 0.8981], ["O", 0.368, 0.8712, 0.4349], ["O", 0.7432, 0.3636, 0.6864], ["O", 0.6168, 0.5048, 0.7437], ["O", 0.4904, 0.4672, 0.9431], ["O", 0.7252, 0.1908, 0.5353], ["Si", 0.7285, 0.5502, 0.8593], ["Si", 0.4848, 0.5778, 0.7476], ["O", 0.467, 0.4479, 0.461], ["O", 0.8808, 0.1607, 0.6719], ["O", 0.4461, 0.8208, 0.8957], ["O", 0.6211, 0.1755, 0.662], ["O", 0.6332, 0.7035, 0.6713], ["O", 0.6004, 0.9928, 0.5845], ["O", 0.9337, 0.8439, 0.5244], ["O", 0.7871, 0.7787, 0.4633], ["Si", 0.6538, 0.845, 0.687], ["O", 0.7525, 0.6204, 0.8152], ["Si", 0.7251, 0.932, 0.6008], ["Si", 0.4988, 0.6488, 0.6583], ["O", 0.2199, 0.4518, 0.8301], ["O", 0.4124, 0.1043, 0.7032], ["O", 0.5201, 0.7002, 0.9577], ["Si", 0.5816, 0.8712, 0.8812], ["O", 0.2076, 0.2485, 0.5594], ["O", 0.0865, 0.9571, 0.832], ["Si", 0.2623, 0.546, 0.5614], ["O", 0.8098, 0.9857, 0.9574], ["O", 0.0638, 0.0137, 0.639], ["Si", 0.8572, 0.2019, 0.7801], ["Si", 0.4638, 0.8245, 0.7991], ["O", 0.4078, 0.256, 0.5096], ["O", 0.3129, 0.3808, 0.8992], ["O", 0.7166, 0.9198, 0.6498], ["Si", 0.8135, 0.284, 0.869], ["Si", 0.0649, 0.9012, 0.8784], ["O", 0.4092, 0.3167, 0.6632], ["O", 0.1156, 0.6401, 0.9836], ["O", 0.0207, 0.0169, 0.9078], ["O", 0.009, 0.6548, 0.8143], ["O", 0.0169, 0.4052, 0.5597], ["Si", 0.4257, 0.3426, 0.9278], ["Si", 0.2467, 0.4403, 0.7805], ["Si", 0.2072, 0.0338, 0.8184], ["Si", 0.6778, 0.1082, 0.497], ["O", 0.431, 0.6125, 0.7018], ["O", 0.8564, 0.8381, 0.7927], ["Si", 0.3607, 0.3792, 0.4867], ["O", 0.3491, 0.662, 0.5646], ["O", 0.7475, 0.2018, 0.905], ["Si", 0.8255, 0.1706, 0.5719], ["Si", 0.4059, 0.4098, 0.6234], ["O", 0.8568, 0.3628, 0.4399], ["Si", 0.7583, 0.2402, 0.6576], ["O", 0.7664, 0.3104, 0.7644], ["O", 0.6206, 0.6216, 0.4363], ["O", 0.9766, 0.9333, 0.4527], ["O", 0.7073, 0.8036, 0.8994], ["Si", 0.8688, 0.8888, 0.4829], ["O", 0.4247, 0.8674, 0.5541], ["Si", 0.8973, 0.7629, 0.5646], ["Si", 0.4027, 0.964, 0.72], ["O", 0.3868, 0.0928, 0.5676], ["Si", 0.0602, 0.6351, 0.7662], ["O", 0.305, 0.465, 0.5221], ["O", 0.5155, 0.245, 0.9047], ["O", 0.6146, 0.1292, 0.9714], ["O", 0.0268, 0.8872, 0.9741], ["Si", 0.4899, 0.9982, 0.552], ["O", 0.1899, 0.689, 0.457], ["O", 0.7589, 0.8021, 0.5787], ["O", 0.8283, 0.0662, 0.7619], ["O", 0.4274, 0.9395, 0.7694], ["O", 0.8916, 0.7217, 0.9535], ["O", 0.5163, 0.8935, 0.6977], ["O", 0.918, 0.4381, 0.9623], ["O", 0.8391, 0.1959, 0.8301], ["Si", 0.3563, 0.2325, 0.5565], ["Si", 0.128, 0.8532, 0.7162], ["Si", 0.2331, 0.4915, 0.8783], ["O", 0.55, 0.2838, 0.7293], ["O", 0.9169, 0.6408, 0.7482], ["O", 0.5477, 0.0385, 0.5066], ["O", 0.2327, 0.3038, 0.761], ["O", 0.9794, 0.1321, 0.9791], ["O", 0.5024, 0.5219, 0.6313], ["O", 0.3817, 0.4952, 0.7709], ["O", 0.2266, 0.8565, 0.6023], ["O", 0.5075, 0.7055, 0.7726], ["Si", 0.3195, 0.7687, 0.8749], ["O", 0.0619, 0.2519, 0.6251], ["Si", 0.8706, 0.6899, 0.795], ["O", 0.1028, 0.7957, 0.6707], ["Si", 0.0076, 0.5317, 0.5338], ["O", 0.4291, 0.7561, 0.632], ["Si", 0.9594, 0.0045, 0.9533], ["O", 0.441, 0.3216, 0.5848], ["O", 0.7846, 0.2656, 0.6085], ["Si", 0.8439, 0.7392, 0.9063], ["O", 0.6006, 0.5864, 0.8839], ["O", 0.9975, 0.2408, 0.7695], ["O", 0.1928, 0.8332, 0.8914], ["O", 0.1798, 0.0791, 0.7723], ["Si", 0.8622, 0.9243, 0.7511], ["O", 0.8292, 0.0313, 0.5892], ["O", 0.9459, 0.813, 0.8798], ["O", 0.2614, 0.9214, 0.711], ["O", 0.367, 0.888, 0.9834], ["O", 0.1302, 0.6016, 0.5492], ["Si", 0.6714, 0.3703, 0.7315], ["O", 0.2556, 0.3292, 0.4556]]}, "structure_after_r2scan": {"lattice_angstrom": [[10.88, 0.0, 0.0], [0.0, 10.88, 0.0], [0.0, 0.0, 32.191]], "sites_fractional": [["Si", 0.0283, 0.0226, 0.4168], ["Si", 0.2106, 0.2389, 0.4183], ["Si", 0.9596, 0.4711, 0.434], ["Si", 0.2578, 0.761, 0.4244], ["Si", 0.4545, 0.9633, 0.4104], ["Si", 0.7567, 0.2642, 0.4203], ["Si", 0.5189, 0.5218, 0.4205], ["Si", 0.7231, 0.7226, 0.4216], ["Si", 0.1032, 0.3829, 0.3817], ["Si", 0.3675, 0.1359, 0.3808], ["Si", 0.1309, 0.8748, 0.3785], ["Si", 0.3705, 0.6263, 0.3814], ["Si", 0.6247, 0.3793, 0.3791], ["Si", 0.8731, 0.1263, 0.3804], ["Si", 0.6232, 0.8703, 0.3796], ["Si", 0.8747, 0.6191, 0.3848], ["Si", 0.9948, 0.2507, 0.3372], ["Si", 0.2514, 0.9997, 0.3367], ["Si", 0.9986, 0.7476, 0.3398], ["Si", 0.2454, 0.4986, 0.3397], ["Si", 0.501, 0.2514, 0.3381], ["Si", 0.7493, 0.0, 0.3384], ["Si", 0.4946, 0.745, 0.3371], ["Si", 0.7535, 0.5012, 0.3379], ["Si", 0.125, 0.125, 0.2957], ["Si", 0.375, 0.375, 0.2957], ["Si", 0.125, 0.625, 0.2957], ["Si", 0.375, 0.875, 0.2957], ["Si", 0.625, 0.125, 0.2957], ["Si", 0.875, 0.375, 0.2957], ["Si", 0.625, 0.625, 0.2957], ["Si", 0.875, 0.875, 0.2957], ["Si", 0.0, 0.0, 0.2535], ["Si", 0.25, 0.25, 0.2535], ["Si", 0.0, 0.5, 0.2535], ["Si", 0.25, 0.75, 0.2535], ["Si", 0.5, 0.0, 0.2535], ["Si", 0.75, 0.25, 0.2535], ["Si", 0.5, 0.5, 0.2535], ["Si", 0.75, 0.75, 0.2535], ["Si", 0.125, 0.375, 0.2112], ["Si", 0.375, 0.125, 0.2112], ["Si", 0.125, 0.875, 0.2112], ["Si", 0.375, 0.625, 0.2112], ["Si", 0.625, 0.375, 0.2112], ["Si", 0.875, 0.125, 0.2112], ["Si", 0.625, 0.875, 0.2112], ["Si", 0.875, 0.625, 0.2112], ["Si", 0.0, 0.25, 0.169], ["Si", 0.25, 0.0, 0.169], ["Si", 0.0, 0.75, 0.169], ["Si", 0.25, 0.5, 0.169], ["Si", 0.5, 0.25, 0.169], ["Si", 0.75, 0.0, 0.169], ["Si", 0.5, 0.75, 0.169], ["Si", 0.75, 0.5, 0.169], ["Si", 0.125, 0.125, 0.1267], ["Si", 0.375, 0.375, 0.1267], ["Si", 0.125, 0.625, 0.1267], ["Si", 0.375, 0.875, 0.1267], ["Si", 0.625, 0.125, 0.1267], ["Si", 0.875, 0.375, 0.1267], ["Si", 0.625, 0.625, 0.1267], ["Si", 0.875, 0.875, 0.1267], ["Si", 0.9964, 0.0035, 0.0838], ["Si", 0.2532, 0.2491, 0.0851], ["Si", 0.0016, 0.4955, 0.0821], ["Si", 0.2473, 0.7531, 0.0863], ["Si", 0.5122, 0.9898, 0.0875], ["Si", 0.745, 0.2542, 0.0862], ["Si", 0.5043, 0.4987, 0.0805], ["Si", 0.7509, 0.7489, 0.082], ["Si", 0.1137, 0.3427, 0.0385], ["Si", 0.388, 0.1149, 0.0499], ["Si", 0.1231, 0.8731, 0.0437], ["Si", 0.3698, 0.6317, 0.042], ["Si", 0.644, 0.3762, 0.0362], ["Si", 0.8801, 0.1497, 0.045], ["Si", 0.6281, 0.8798, 0.0378], ["Si", 0.8833, 0.6286, 0.0401], ["Si", 0.1213, 0.205, 0.9809], ["Si", 0.2753, 0.9857, 0.0075], ["Si", 0.0038, 0.749, 0.9923], ["Si", 0.2017, 0.5358, 0.0065], ["Si", 0.5108, 0.2297, 0.0059], ["Si", 0.7402, 0.0394, 0.0005], ["Si", 0.4699, 0.7781, 0.9996], ["Si", 0.8023, 0.4884, 0.9916], ["O", 0.3048, 0.0778, 0.8466], ["O", 0.3385, 0.7953, 0.8257], ["O", 0.9911, 0.5096, 0.4825], ["O", 0.2217, 0.0932, 0.9753], ["O", 0.1232, 0.1274, 0.4358], ["O", 0.7072, 0.5407, 0.9569], ["O", 0.7322, 0.4062, 0.8568], ["O", 0.1166, 0.2984, 0.942], ["O", 0.1306, 0.5183, 0.7588], ["O", 0.9584, 0.1866, 0.5536], ["O", 0.1023, 0.4999, 0.903], ["Si", 0.0624, 0.2753, 0.574], ["Si", 0.4894, 0.2226, 0.6871], ["O", 0.2677, 0.475, 0.6057], ["O", 0.9832, 0.8017, 0.6018], ["Si", 0.3461, 0.7922, 0.5888], ["O", 0.1037, 0.1777, 0.6995], ["Si", 0.1204, 0.2092, 0.7482], ["O", 0.9938, 0.9289, 0.7297], ["O", 0.671, 0.1915, 0.455], ["O", 0.9402, 0.3318, 0.8885], ["O", 0.8405, 0.6041, 0.8896], ["O", 0.302, 0.6233, 0.8828], ["O", 0.573, 0.8685, 0.8319], ["O", 0.1413, 0.7512, 0.7506], ["Si", 0.0155, 0.3969, 0.9254], ["O", 0.4038, 0.278, 0.9734], ["Si", 0.0892, 0.8725, 0.6271], ["Si", 0.0202, 0.1501, 0.6584], ["O", 0.7703, 0.9992, 0.4919], ["O", 0.7452, 0.8689, 0.7237], ["O", 0.8919, 0.6191, 0.5508], ["Si", 0.6174, 0.146, 0.9189], ["Si", 0.5798, 0.5831, 0.9363], ["O", 0.5878, 0.0136, 0.9004], ["O", 0.366, 0.8729, 0.4357], ["O", 0.7364, 0.368, 0.6855], ["O", 0.6107, 0.5102, 0.7429], ["O", 0.4821, 0.4762, 0.9443], ["O", 0.7172, 0.1933, 0.5348], ["Si", 0.7292, 0.5541, 0.8613], ["Si", 0.4794, 0.5838, 0.7474], ["O", 0.4655, 0.4522, 0.4617], ["O", 0.8738, 0.1653, 0.6714], ["O", 0.4474, 0.818, 0.8966], ["O", 0.6143, 0.1805, 0.6612], ["O", 0.6266, 0.7077, 0.6708], ["O", 0.5922, 0.9898, 0.5844], ["O", 0.9309, 0.8437, 0.5249], ["O", 0.7895, 0.7801, 0.4623], ["Si", 0.6487, 0.849, 0.6863], ["O", 0.7506, 0.6246, 0.8169], ["Si", 0.7193, 0.9335, 0.6], ["Si", 0.4912, 0.6546, 0.658], ["O", 0.2194, 0.4505, 0.8301], ["O", 0.4079, 0.1084, 0.7035], ["O", 0.5323, 0.7048, 0.9601], ["Si", 0.5817, 0.8734, 0.8825], ["O", 0.2027, 0.2494, 0.5593], ["O", 0.0873, 0.9527, 0.8313], ["Si", 0.2561, 0.5489, 0.5604], ["O", 0.8155, 0.9913, 0.9587], ["O", 0.0553, 0.0157, 0.6389], ["Si", 0.8505, 0.2078, 0.7792], ["Si", 0.4629, 0.8297, 0.7998], ["O", 0.4043, 0.2594, 0.5094], ["O", 0.315, 0.3824, 0.8992], ["O", 0.7127, 0.9232, 0.6493], ["Si", 0.813, 0.286, 0.8694], ["Si", 0.0659, 0.9023, 0.8787], ["O", 0.3996, 0.3191, 0.6623], ["O", 0.1146, 0.6395, 0.9843], ["O", 0.0199, 0.0235, 0.9047], ["O", 0.0051, 0.6629, 0.8148], ["O", 0.0134, 0.4074, 0.5587], ["Si", 0.4262, 0.3471, 0.929], ["Si", 0.2421, 0.4437, 0.7804], ["Si", 0.1994, 0.0413, 0.8184], ["Si", 0.6728, 0.1082, 0.4966], ["O", 0.4245, 0.6221, 0.7021], ["O", 0.8496, 0.8435, 0.7928], ["Si", 0.3577, 0.3825, 0.486], ["O", 0.3437, 0.6641, 0.5647], ["O", 0.7476, 0.2002, 0.9043], ["Si", 0.8187, 0.1736, 0.5708], ["Si", 0.3975, 0.4141, 0.6228], ["O", 0.8554, 0.3615, 0.441], ["Si", 0.7517, 0.2447, 0.6565], ["O", 0.7565, 0.3139, 0.7638], ["O", 0.6195, 0.6238, 0.4373], ["O", 0.9744, 0.9442, 0.4552], ["O", 0.709, 0.808, 0.8998], ["Si", 0.8666, 0.8907, 0.4833], ["O", 0.4135, 0.8723, 0.5532], ["Si", 0.8919, 0.7627, 0.5645], ["Si", 0.399, 0.9682, 0.7203], ["O", 0.3849, 0.0985, 0.5685], ["Si", 0.0549, 0.6407, 0.7668], ["O", 0.2997, 0.4658, 0.522], ["O", 0.5193, 0.2509, 0.9067], ["O", 0.6187, 0.1343, 0.973], ["O", 0.0353, 0.8826, 0.9666], ["Si", 0.4832, 0.001, 0.5515], ["O", 0.193, 0.6916, 0.4601], ["O", 0.7537, 0.8029, 0.5787], ["O", 0.8227, 0.071, 0.7616], ["O", 0.4271, 0.9438, 0.7695], ["O", 0.8867, 0.7241, 0.9565], ["O", 0.5114, 0.8978, 0.6973], ["O", 0.921, 0.4341, 0.9635], ["O", 0.8374, 0.2021, 0.8292], ["Si", 0.3519, 0.2365, 0.5559], ["Si", 0.123, 0.8581, 0.7165], ["Si", 0.2331, 0.4915, 0.8784], ["O", 0.5418, 0.2907, 0.728], ["O", 0.9116, 0.6454, 0.7492], ["O", 0.5408, 0.0418, 0.5065], ["O", 0.2255, 0.3091, 0.7596], ["O", 0.9933, 0.1271, 0.9774], ["O", 0.4936, 0.5256, 0.6322], ["O", 0.3764, 0.4999, 0.7703], ["O", 0.2182, 0.8588, 0.602], ["O", 0.5046, 0.7091, 0.7736], ["Si", 0.3196, 0.7704, 0.8753], ["O", 0.0553, 0.2543, 0.6241], ["Si", 0.8661, 0.6956, 0.7958], ["O", 0.0996, 0.8005, 0.671], ["Si", 0.0027, 0.5339, 0.5325], ["O", 0.4217, 0.7612, 0.6314], ["Si", 0.965, 0.0042, 0.9512], ["O", 0.4352, 0.3273, 0.5843], ["O", 0.7793, 0.2694, 0.6076], ["Si", 0.845, 0.7423, 0.9088], ["O", 0.6013, 0.5898, 0.8856], ["O", 0.9892, 0.2496, 0.7674], ["O", 0.1954, 0.838, 0.8919], ["O", 0.1676, 0.0863, 0.7725], ["Si", 0.8559, 0.9288, 0.7509], ["O", 0.8215, 0.0349, 0.5888], ["O", 0.9483, 0.8131, 0.8817], ["O", 0.2564, 0.9272, 0.7126], ["O", 0.3704, 0.8852, 0.9847], ["O", 0.1242, 0.6047, 0.5486], ["Si", 0.6641, 0.3754, 0.7304], ["O", 0.2535, 0.3316, 0.4551]]}, "definitions": "The barrier for holes is the channel's valence edge less the insulator's, and that for electrons is the insulator's conduction edge less the channel's. By our own rule, the glass's valence edge passes over one filled level for every 20 anions, which in oxides usually puts it 0.2 to 0.7 eV under the highest, and with nitrogen can put it further. Its conduction edge passes over up to as many empty levels that are spread over fewer than ten atoms.", "notes_on_the_results": {"why_null": "The main method's barriers for holes are left null, as their mean misses the measurements on this pair by over 1 eV. So are any other method's that miss by as much, and any estimate that is made from them."}, "run_times": ["r²SCAN and HSE06 on the channel's crystal in our DFT code (8 atoms): 26 s on 16 vCPUs (Intel Xeon).", "melt, quench and vibrations of the glass with PET-MAD, 6 runs (117 atoms): 2,438 to 2,602 s each on 4 vCPUs (AMD EPYC).", "r²SCAN relaxation of the glass in our DFT code, 6 runs (117 atoms): 114 to 294 s each on 16 vCPUs (AMD EPYC, Intel Xeon).", "levels of the glass in our DFT code, once with HSE06 and twice with dielectric-dependent PBE0, 6 runs (117 atoms): 205 to 374 s each on 16 vCPUs (AMD EPYC, Intel Xeon).", "melt and quench of the insulator on the channel with PET-MAD, 10 runs (233 atoms): 681 to 1,278 s each on 16 vCPUs (AMD EPYC, Intel Xeon).", "r²SCAN relaxation of the stack in our DFT code, 10 runs (233 atoms): 61 to 306 s each on 16 vCPUs (AMD EPYC, Intel Xeon)."]}